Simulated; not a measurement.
{"formula": "CrGeSbO6", "space_group": "P4_2nm", "property": "altermagnetism and spin splitting", "method": {"name": "r²SCAN+U (U = 1 eV on Cr)", "program": "dft", "known_error": "Its classing of a given order agreed with a second analysis for all 137 antiferromagnets in our tests, so it is as sure as the calculated order and structure."}, "notes": ["These values belong to the calculated collinear order, which may well not be the real one, and another order would have others.", "In the calculated order, spins are opposed in half of the Cr–Cr pairs at 4.54 Å and in half at 5.52 Å. The real crystal's pattern can be another.", "The values leave out spin–orbit coupling.", "The remaining notes are on the crystal's structure and ground state.", "In our tests on oxides, the gap in r²SCAN with a U missed measured ones by 0.5 eV on average, and was about as often too wide as too narrow.", "r²SCAN+U can choose the wrong magnetic order, or give one to a crystal that really has none."], "values": {"is_altermagnet": false, "largest_spin_moment_within_a_sphere_μB": 2.42, "best_other_order_less_best_altermagnet_meV_per_magnetic_atom": -0.9}, "structure": {"cell": {"a": 4.536, "c": 8.993}, "sites": [["Cr", "2a", 0, 0, 0], ["Ge", "2a", 0, 0, 0.3327], ["Sb", "2a", 0, 0, 0.6668], ["O", "4c", 0.19, 0.19, 0.1725], ["O", "4c", 0.1914, 0.1914, 0.494], ["O", "4c", 0.2018, 0.2018, 0.8328]], "relaxed_in": "r²SCAN+U (U = 1 eV on Cr)", "starting_structure": "a calculated one from the Materials Project"}, "ground_state": {"method": "r²SCAN+U", "program": "dft", "energy_above_hull_meV_per_atom": 0, "magnetic_order": "antiferromagnetic"}, "notes_on_the_results": {"notes": ["It isn't an altermagnet, since a translation takes one spin's atoms to the other's, which makes the two spins' bands the same at every k-point. Of the orders that were searched, the best altermagnet lies 0.9 meV per Cr higher."]}}